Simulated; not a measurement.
{"formula": "Tl2CaHfO6", "space_group": "R3", "property": "electric field gradients and quadrupole couplings", "method": {"name": "r²SCAN", "program": "dft", "known_error": "In our tests on 74 crystals, 83 quadrupole couplings of various elements lay typically 10% from the measured ones, and within 25% four times in five, though small ones can be far off."}, "notes": ["The gradients are for atoms at rest. Vzz is the tensor's principal value of largest size. A coupling is the size of eQVzz/h, for the isotope's tabulated quadrupole moment Q (Stone, IAEA, INDC(NDS)-0833, 2021). A site's number counts its element's sites in the structure's order.", "Spin–orbit coupling is left out, which can move the gradients at and beside Tl and Hf. In our tests it moved some heavy elements' by next to nothing, and Bi's in Bi₂Se₃ by over half.", "We haven't compared a gradient at Tl1 and Tl2 with measurement, so the known error doesn't cover it.", "The remaining notes are on the crystal's structure and ground state.", "The gap in r²SCAN is typically 20 to 30% too narrow, by our tests."], "structure": {"cell": {"a": 5.681, "c": 14.981}, "sites": [["Tl", "3a", 0, 0, 0], ["Tl", "3a", 0, 0, 0.4983], ["Ca", "3a", 0, 0, 0.7198], ["Hf", "3a", 0, 0, 0.2166], ["O", "9b", 0.0332, 0.3378, 0.2797], ["O", "9b", 0.0544, 0.6668, 0.7869]], "relaxed_in": "r²SCAN", "starting_structure": "a calculated one from the Alexandria database"}, "values": {"sites": {"Tl1": {"Vzz_1e21_V_per_m2": 10.4, "asymmetry": 0.0}, "Tl2": {"Vzz_1e21_V_per_m2": 27.6, "asymmetry": 0.0}, "Ca": {"Vzz_1e21_V_per_m2": 1.14, "asymmetry": 0.0, "isotope": "43Ca", "quadrupole_coupling_size_MHz": 1.13, "highest_NQR_line_MHz": 0.242}, "Hf": {"Vzz_1e21_V_per_m2": 7.08, "asymmetry": 0.0, "isotope": "177Hf", "quadrupole_coupling_size_MHz": 577, "highest_NQR_line_MHz": 124}, "O1": {"Vzz_1e21_V_per_m2": 7.16, "asymmetry": 0.39, "Vzz_axis": "towards a neighbouring Tl", "isotope": "17O", "quadrupole_coupling_size_MHz": 4.43, "highest_NQR_line_MHz": 1.29}, "O2": {"Vzz_1e21_V_per_m2": 7.6, "asymmetry": 0.36, "Vzz_axis": "at 78° to its shortest bond (to Hf)", "isotope": "17O", "quadrupole_coupling_size_MHz": 4.71, "highest_NQR_line_MHz": 1.38}}}, "ground_state": {"method": "r²SCAN", "program": "dft", "energy_above_hull_meV_per_atom": 65, "magnetic_order": "none"}, "notes_on_the_results": {"notes": ["By Löwdin's projections, O1's p orbital along the axis of Vzz holds 1.54 electrons, and the two across it 1.72 each on average; O2's p orbital along the axis of Vzz holds 1.53 electrons, and the two across it 1.72 each on average. These counts move charge from anions to cations, so they compare only between sites with like neighbours, and to about 0.03 electron. In our tests an imbalance of under 0.2 electron followed the gradient poorly."]}, "run_times": {"this_property": ["r²SCAN single point with electric field gradients (10 atoms, 320 k-points): 20 s on 4 vCPUs (Intel Xeon).", "r²SCAN single point (10 atoms, 320 k-points): 26 s on 4 vCPUs (Intel Xeon).", "Together these used 3.1 vCPU-minutes."]}}